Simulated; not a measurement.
{"material": "amorphous C₅₆H₄₄ at 2.476 g/cm³", "nominal_atomic_percent": {"C": 56.0, "H": 44.0}, "how_its_cells_were_made": "Learned potentials (NEPs) cooled 6 melts of about 146 atoms (starting temperature 4000 K) at 8.8 K/ps, at the stated density. Of several coolings of each, the amorphous one of lowest energy was annealed by the learned potential PET-MAD. The amorphous ones were 6 from NEP89. VASP, in r²SCAN+rVV10 without spin, then relaxed each glass's atoms at 0 K. Springs hindered gas molecules from forming while it was hot. The density is an input. So fast a quench leaves far more dangling bonds than a real film has, and the composition may really crystallise or unmix.", "cell": "Number 5 of 6. One cell's values scatter about the glass's.", "atoms_in_the_cell": {"C": 81, "H": 64}, "structure": {"method": "A learned potential's quench, last relaxed in r²SCAN+rVV10 by our DFT code.", "cubic_cell_side_angstrom": 8.861, "positions_angstrom": {"C": [[2.56, 0.68, 7.88], [3.63, 5.95, 6.66], [5.83, 5.21, 5.64], [2.57, 5.84, 5.48], [0.2, 6.41, 3.51], [5.44, 7.66, 6.07], [0.82, 7.64, 8.26], [3.05, 7.01, 7.58], [8.69, 1.95, 6.0], [3.77, 4.69, 7.5], [2.08, 0.5, 0.4], [6.05, 4.43, 1.58], [3.95, 7.55, 2.07], [4.87, 1.18, 6.21], [3.33, 3.54, 5.22], [7.72, 0.17, 7.55], [2.51, 3.74, 1.13], [5.17, 2.03, 3.94], [7.42, 3.12, 4.34], [1.36, 5.24, 8.06], [2.0, 1.84, 3.85], [1.35, 4.2, 3.75], [0.05, 4.95, 3.73], [5.42, 7.62, 2.26], [6.83, 6.42, 3.81], [6.74, 8.59, 8.58], [7.46, 1.44, 6.79], [4.59, 2.85, 2.85], [5.65, 3.81, 6.01], [5.72, 6.05, 7.85], [0.9, 6.65, 2.42], [4.72, 8.71, 6.91], [7.24, 5.8, 7.89], [4.39, 2.27, 7.13], [4.23, 3.6, 6.49], [5.56, 7.06, 3.65], [5.13, 4.22, 2.7], [0.88, 2.78, 3.74], [5.3, 8.86, 8.29], [3.25, 8.42, 7.12], [4.15, 1.27, 4.85], [6.13, 2.7, 4.99], [6.9, 5.48, 4.9], [3.42, 8.64, 2.94], [1.45, 5.64, 1.57], [5.48, 3.98, 0.3], [5.37, 8.12, 4.65], [7.02, 0.37, 1.04], [8.58, 2.15, 4.53], [7.95, 4.48, 4.77], [1.96, 8.56, 2.96], [1.6, 6.64, 7.52], [7.5, 2.21, 8.17], [1.35, 6.58, 6.02], [4.8, 5.09, 8.52], [3.26, 1.97, 8.02], [2.11, 4.57, 2.37], [1.33, 0.48, 4.01], [1.25, 7.91, 1.93], [8.08, 5.98, 0.32], [4.0, 8.73, 4.34], [1.44, 2.9, 0.51], [7.86, 8.55, 4.54], [0.5, 5.18, 0.42], [0.17, 3.73, 0.55], [2.15, 4.43, 5.1], [0.06, 8.46, 7.43], [2.56, 4.34, 8.32], [2.13, 2.97, 8.04], [1.35, 8.15, 0.62], [1.11, 1.53, 0.83], [5.1, 6.24, 6.4], [2.93, 2.1, 4.98], [7.03, 1.79, 0.67], [6.49, 0.3, 4.58], [8.29, 3.26, 8.27], [8.72, 0.75, 3.93], [6.16, 1.04, 3.33], [6.3, 1.39, 5.77], [7.93, 7.36, 3.64], [5.9, 0.19, 2.07]], "H": [[3.98, 3.91, 4.45], [0.82, 4.78, 7.25], [6.02, 2.13, 0.81], [5.5, 6.96, 8.33], [0.85, 1.35, 1.85], [5.08, 0.69, 1.57], [0.41, 6.09, 5.81], [6.93, 5.74, 2.97], [4.74, 8.24, 0.1], [5.56, 4.54, 3.63], [5.96, 7.01, 1.54], [3.6, 7.71, 1.07], [3.68, 1.95, 0.17], [7.04, 4.03, 1.76], [7.81, 7.76, 2.64], [4.77, 6.33, 3.82], [8.62, 3.73, 7.38], [0.47, 2.68, 2.74], [2.95, 6.34, 4.59], [8.59, 3.56, 1.51], [1.28, 7.53, 5.54], [2.98, 5.07, 2.77], [0.54, 8.62, 6.48], [6.5, 7.73, 6.33], [7.59, 2.34, 1.4], [0.13, 2.89, 6.37], [4.34, 4.91, 2.49], [6.31, 3.6, 6.85], [3.41, 6.88, 8.58], [6.96, 1.66, 3.0], [6.9, 7.56, 8.69], [3.32, 8.12, 4.91], [0.67, 1.31, 6.2], [7.24, 3.25, 3.28], [0.24, 1.3, 0.24], [8.42, 4.39, 5.74], [8.18, 8.26, 5.52], [1.58, 0.13, 5.01], [4.68, 2.29, 1.93], [8.45, 4.59, 2.81], [4.79, 3.17, 0.46], [5.08, 0.98, 8.64], [1.42, 4.11, 5.83], [3.72, 0.71, 2.47], [7.57, 5.82, 1.24], [7.99, 0.03, 1.38], [3.54, 2.97, 3.0], [5.24, 2.41, 7.77], [2.96, 0.51, 1.03], [2.5, 1.85, 2.9], [8.47, 0.78, 2.87], [2.76, 8.47, 6.18], [2.39, 1.8, 5.87], [1.68, 0.9, 7.3], [2.27, 6.09, 1.04], [3.4, 3.19, 1.25], [1.56, 2.84, 7.14], [6.25, 3.65, 8.51], [7.4, 4.82, 7.49], [8.36, 7.02, 0.4], [6.13, 5.49, 1.5], [7.68, 6.46, 7.15], [4.26, 5.61, 0.45], [3.57, 6.59, 2.39]]}}, "density": {"method": "It's an input.", "g_per_cm3": 2.48}, "pressure": {"method": "The static pressure at that density, in r²SCAN+rVV10 by our DFT code.", "known_error": "It was within 1.5 GPa of VASP's in 19 films. It depends on the quench, and isn't a prediction of a deposited film's stress.", "caution": "Some of these results are doubtful; see the notes after them.", "gpa": 32.1, "notes_on_the_results": {"caution": ["At this density the quenched network is strongly compressed, so the values below aren't those of a film that is free of stress."]}}, "thermal_conductivity": {"method": "Calculated by the harmonic theory of Allen and Feldman, in r²SCAN+rVV10 without spin, by our plane-wave PAW DFT code. That relaxed the cell's atoms again at its volume, to 0.003 eV/Å, and found its force constants by perturbation theory, at 500 eV and the k-point (¼, ¼, ¼). They were interpolated to 4×4×4 wavevectors. The long-ranged forces of the Born charges are left out in this cell, where the filled and empty levels at that k-point, which may be a defect's, lie within 0.5 eV, and the levels there are smeared by 0.05 eV. A mode's diffusivity sums its couplings to the others by the heat flux, and we gave that sum's delta function a Gaussian's standard deviation of 2.8 meV, which is four spacings of the lower half of the modes. The modes have Bose–Einstein statistics, and the structure is frozen at every temperature. Anharmonicity, the long free paths of sound waves, any electrons' heat and a film's interfaces are left out.", "known_error": "It failed its check, and can read far too low. For 17 films of silicon nitride, silicon and carbon at room temperature, it gave a median 0.7 of the measured value, and 0.4 to 1.0 for eight in ten. It told them apart no better than one constant does. Hydrogenated silicon came out at a third of the measured value, and a bulk diamond-like carbon at under a tenth. Three carbon films read 0.8 to 1.5 at room temperature, and 0.4 to 0.9 at 100 K.", "cautions": ["Some of these results are doubtful; see the notes after them."], "at_300_k_w_per_m_k": 1.6, "along_x_y_and_z_at_300_k_w_per_m_k": [1.63, 1.87, 1.3], "by_temperature_w_per_m_k": {"100 K": 0.404, "150 K": 0.738, "200 K": 1.06, "250 K": 1.35, "300 K": 1.6, "400 K": 2.0, "500 K": 2.28, "600 K": 2.49}, "notes_on_the_results": {"cautions": ["In this cell, halving or doubling the Gaussian changes the value at 300 K by 11%.", "In this cell, halving or doubling the Gaussian changes the value at 100 K by 33%."]}}, "run_times": ["r²SCAN+rVV10 relaxation, perturbation theory and Allen–Feldman sums in our DFT code (145 atoms): 485 s on 16 vCPUs (AMD EPYC)."]}